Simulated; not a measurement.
{"formula": "Li4MgNi3O8", "space_group": "P2/c", "property": "refractive index and optical absorption", "method": {"name": "r²SCAN+U by independent particles, moved to HSE06's gap, without excitons, local fields, phonons or spin–orbit coupling", "program": "dft", "known_error": "We have no test on magnets, and in our tests on 54 other crystals with direct gaps over 1.2 eV, it missed the refractive index measured below the gap by 3% on average."}, "notes": ["HSE06 can hold up moments and open a false gap in a compound that is really a metal, as many with one d electron or a mixed valence are.", "The onsets share the error of HSE06's gap. In our tests on 44 magnetic insulators of 3d metals, HSE06 missed the measured gap, mostly an edge of absorption, by 0.7 eV on average, and was usually too wide.", "The remaining notes are on the crystal's structure and ground state.", "In our tests on oxides, the gap in r²SCAN with a U missed measured ones by 0.5 eV on average, and was about as often too wide as too narrow.", "r²SCAN+U can choose the wrong magnetic order, or give one to a crystal that really has none."], "caution": "Some of these results are doubtful; see the notes after them.", "values": {"refractive_index_at_long_wavelengths": 2.45, "electronic_permittivity": 5.98, "refractive_index_at_589_nm": 2.88, "refractive_index_at_589_nm_by_polarisation": {"nearly perpendicular to the bc plane": 2.69, "at 7° from c": 2.93, "along b": 3.01}, "birefringence_at_long_wavelengths": 0.217, "birefringence_at_589_nm": 0.318, "abbe_number": null, "onset_of_direct_absorption_at_1_per_μm_eV": 2.18, "onset_above_band_gap_eV": 0.37, "onset_of_direct_absorption_at_10_per_μm_eV": 2.34, "direct_absorption_at_589_nm_per_μm": 0.21, "efficiency_of_an_ideal_solar_cell_0.5_μm_thick_by_direct_absorption_percent": 16.0}, "structure": {"cell": {"a": 5.729, "b": 5.708, "c": 9.941, "beta": 124.69}, "sites": [["Li", "2a", 0, 0, 0], ["Li", "2c", 0, 0.5, 0], ["Li", "2e", 0, 0.2431, 0.25], ["Li", "2e", 0, 0.7492, 0.25], ["Mg", "2f", 0.5, 0.2516, 0.25], ["Ni", "2b", 0.5, 0.5, 0], ["Ni", "2d", 0.5, 0, 0], ["Ni", "2f", 0.5, 0.7522, 0.25], ["O", "4g", 0.2546, 0.2267, 0.4947], ["O", "4g", 0.2822, 0.4846, 0.7651], ["O", "4g", 0.2824, 0.2481, 0.0021], ["O", "4g", 0.2859, 0.0123, 0.77]], "relaxed_in": "r²SCAN+U (U = 2.4 eV on Ni)", "starting_structure": "a calculated one from the Materials Project"}, "ground_state": {"method": "r²SCAN+U", "program": "dft", "energy_above_hull_meV_per_atom": 16, "magnetic_order": "ferromagnetic"}, "notes_on_the_results": {"notes": ["Every transition is moved up by 1.32 eV, which makes the least direct gap 1.86 eV, as in HSE06. The band gap in HSE06 is 1.81 eV, and without phonons nothing is absorbed between the two. The calculated cell is nearly 8 copies of a smaller one, whose bands it folds together, so the least direct gap here may be an indirect gap of that smaller cell.", "The transition across r²SCAN+U's least direct gap, at Γ in this cell's folded zone, is forbidden or nearly so: its Kane energy 2|p|²/m is under 0.01 eV. The first transition at that point whose mean Kane energy is 1 eV or more lies 2.18 eV higher.", "Direct absorption that is under 1 per μm, but can still matter in a thick piece, begins at the least direct gap of 1.86 eV.", "The polarisations' onsets lie close together: their spread, from where one reaches 1 per μm to where all do, is 0.03 eV.", "Up to 9 eV, the mean ε₂, smoothed by 0.1 eV, has peaks of 3.0 at 2.6 eV, 8.8 at 3.9 eV and 7.6 at 4.9 eV.", "Light of 589 nm lies above the direct gap, so the index there is the real part of a complex one, which we haven't tested and which can change fast with the wavelength. The mean index rises by 0.2272 from 656 to 486 nm, for an Abbe number of 8.3, which doesn't count, since the crystal absorbs at or near those wavelengths.", "Sunlight (AM1.5G) offers 19.3 mA/cm² above the band gap of 1.81 eV, of which a film 500 nm thick on a mirror, with no reflection at its front, absorbs 11.6. With only the radiative loss of a perfect absorber with that gap, a film's efficiency would be 16.0%. That is as uncertain as the absorption near the edge.", "The shift exceeds the gap that it corrects, so the strength of the absorption near the edge is uncertain. Where that absorption is strong, the index is uncertain too, even at long wavelengths. In a magnet one shift for all transitions is crude, and those within an ion's own shell, which colour many such crystals, are missing."]}, "run_times": {"this_property": ["HSE06 single point with band energies (32 atoms, 24 k-points, bands at 7 k-points, spin-polarised): 99 s on 16 vCPUs (Intel Xeon).", "r²SCAN+U single point with independent-particle optics (32 atoms, 160 k-points, 227 bands, k·p interpolation between the k-points, spin-polarised): 2.9 min on 16 vCPUs (Intel Xeon).", "r²SCAN+U single point with independent-particle optics (32 atoms, 160 k-points, 1 k-point for the optics, 68 empty bands, spin-polarised): 2.0 min on 16 vCPUs (Intel Xeon).", "Together these used 1.7 vCPU-hours."]}}